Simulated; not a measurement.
{"formula": "SrRhCu", "space_group": "C2/m", "property": "magnetic ground state among collinear orders", "method": {"name": "r²SCAN", "program": "dft", "known_error": "On metals with no moment on V to Ni or in an f shell in our tests, it told rightly whether a magnet has a net moment or is an antiferromagnet in 4 of 7, gave moments to 7 of 18 that have no magnetic order, and made weak magnets' moments several times too large. Its competing phases and elements may have used any of our builds. Put on one zero, their energies agreed within 0.13 meV per atom in nine of ten, but about one magnetic run in fifty ended in another state."}, "notes": ["The moments are spins alone, and a site's is that within a sphere whose radius is about 0.4 of its atom's shortest bond."], "caution": "Some of these results are doubtful; see the notes after them.", "values": {"magnetic_order": "ferromagnetic", "kind_of_order_is_decided_in_this_method": false, "net_moment_μB_per_formula_unit": 0.08, "magnetisation_T": 0.015, "site_moments_μB": {"Rh": 0.08}, "spin_polarisation_at_fermi_level_percent": -4}, "structure": {"cell": {"a": 11.027, "b": 4.16, "c": 6.011, "beta": 111.44}, "sites": [["Sr", "4i", 0.1092, 0, 0.3029], ["Rh", "4i", 0.3977, 0, 0.3068], ["Cu", "4i", 0.2134, 0, 0.8883]], "relaxed_in": "r²SCAN", "starting_structure": "a calculated one from the Alexandria database"}, "ground_state": {"method": "r²SCAN", "program": "dft", "energy_above_hull_meV_per_atom": 59}, "notes_on_the_results": {"notes": ["The polarisation is averaged over about 0.1 eV, and is negative since it favours the minority spin.", "Another structure of this formula, one from Alexandria in space group Imma, lies 44 meV per atom below the crystal.", "The magnetic order is undecided, since the lowest states are too close to rank with confidence. The values are for one of them. DFT often gives a metal weak moments that the real one lacks, so this one's may not be real.", "This is the lowest state found from eight collinear starts. With the full k-points, and relaxed only where that promised a gain, the best other state, which has no moments, lies 0.7 meV per Rh higher."]}}